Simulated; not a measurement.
{"series": "Ions by the loss of Me from NbMeₙ, in the gas", "what_changes": "the number of Me ligands, n", "about": "These values are gathered from the members' own records, and the series may have further members that aren't given here. A pair of members is compared in the methods that have both. The methods disagree on it if two put it in opposite orders, each by more than any stated margin, and it's otherwise too close to tell if one is within that margin. Signs are counted likewise. A percentage is null where the mean size is within the margin. Agreement between methods doesn't show that they're right.", "quantities": [{"quantity": "the threshold at 0 K of dissociative attachment, with the electron on what is lost, in eV", "methods_and_checks": ["A threshold is the least energy that an electron has to bring for the parts at rest, with no barrier or resonance calculated, and a negative one means that the step gives out energy. Single points in PySCF, in a triple-zeta basis with diffuse functions (quadruple zeta for CCSD(T)), on ωB97X-D3(BJ) structures, with a shared spin–orbit shift and, unless the value is vertical, zero-point energy. A member may never have been made. Each ion has the lowest form that any start reached. Other isomers weren't searched for, and may lie lower. Thresholds of attachment aren't checked against measurements."], "members": [{"member": "e⁻ + NbMe → Nb + CH3⁻", "ωB97M-V": 2.47, "PBE0-D3(BJ)": 2.55, "r²SCAN-D4": 2.5, "B2GP-PLYP-D3(BJ)": 2.6, "CCSD(T)": 2.48}, {"member": "e⁻ + NbMe2 → NbMe + CH3⁻", "ωB97M-V": 2.77, "PBE0-D3(BJ)": 2.8, "r²SCAN-D4": 2.75, "B2GP-PLYP-D3(BJ)": 2.86, "CCSD(T)": 2.78}, {"member": "e⁻ + NbMe3 → NbMe2 + CH3⁻", "ωB97M-V": 2.74, "PBE0-D3(BJ)": 2.79, "r²SCAN-D4": 2.76, "B2GP-PLYP-D3(BJ)": 2.81, "CCSD(T)": 2.75}, {"member": "e⁻ + NbMe4 → NbMe3 + CH3⁻", "ωB97M-V": 2.86, "PBE0-D3(BJ)": 2.9, "r²SCAN-D4": 2.86, "B2GP-PLYP-D3(BJ)": 2.93, "CCSD(T)": 2.83}, {"member": "e⁻ + NbMe5 → NbMe4 + CH3⁻", "ωB97M-V": 1.8, "PBE0-D3(BJ)": 1.92, "r²SCAN-D4": 1.97, "B2GP-PLYP-D3(BJ)": 2.0, "CCSD(T)": 1.95}], "agreement": {"margin": 0.05, "all methods": {"on_each_member's_sign": {"agree": 5, "disagree": 0}, "on_each_pair's_order": {"agree": 8, "disagree": 0, "too_close_to_tell": 2}}, "PBE0-D3(BJ) against ωB97M-V": {"on_each_member's_sign": {"agree": 5, "disagree": 0}, "on_each_pair's_order": {"agree": 9, "disagree": 0, "too_close_to_tell": 1}, "mean_difference": 0.064, "mean_absolute_difference_as_percent_of_the_mean_size": 2.5, "mean_absolute_difference_in_changes_between_members_as_percent_of_their_mean_size": 9.1}, "r²SCAN-D4 against ωB97M-V": {"on_each_member's_sign": {"agree": 5, "disagree": 0}, "on_each_pair's_order": {"agree": 9, "disagree": 0, "too_close_to_tell": 1}, "mean_difference": 0.04, "mean_absolute_difference_as_percent_of_the_mean_size": 1.9, "mean_absolute_difference_in_changes_between_members_as_percent_of_their_mean_size": 16.9}, "B2GP-PLYP-D3(BJ) against ωB97M-V": {"on_each_member's_sign": {"agree": 5, "disagree": 0}, "on_each_pair's_order": {"agree": 9, "disagree": 0, "too_close_to_tell": 1}, "mean_difference": 0.112, "mean_absolute_difference_as_percent_of_the_mean_size": 4.4, "mean_absolute_difference_in_changes_between_members_as_percent_of_their_mean_size": 13.2}, "CCSD(T) against ωB97M-V": {"on_each_member's_sign": {"agree": 5, "disagree": 0}, "on_each_pair's_order": {"agree": 8, "disagree": 0, "too_close_to_tell": 2}, "mean_difference": 0.03, "mean_absolute_difference_as_percent_of_the_mean_size": 1.7, "mean_absolute_difference_in_changes_between_members_as_percent_of_their_mean_size": 14.9}}}, {"quantity": "the threshold at 0 K of dissociative ionisation, in eV", "methods_and_checks": ["A threshold is the least energy that an electron has to bring for the parts at rest, with no barrier or resonance calculated, and a negative one means that the step gives out energy. Single points in PySCF, in a triple-zeta basis with diffuse functions (quadruple zeta for CCSD(T)), on ωB97X-D3(BJ) structures, with a shared spin–orbit shift and, unless the value is vertical, zero-point energy. A member may never have been made. Each ion has the lowest form that any start reached. Other isomers weren't searched for, and may lie lower. The check that follows covers only the members that are marked as within it. On 16 measured thresholds of dissociative ionisation (of halomethanes, three hydrides and three carbonyls), ωB97M-V is off by a mean of 0.25 eV (2.1%), which passes the limit of 3% that was set beforehand, as do its trends."], "members": [{"member": "e⁻ + NbMe → Nb⁺ + CH3 + 2 e⁻", "note": "One determinant may give only part of the spin–orbit lowering of the free Nb⁺, so thresholds that produce it may be too high.", "ωB97M-V": 9.11, "PBE0-D3(BJ)": 9.35, "r²SCAN-D4": 9.44, "B2GP-PLYP-D3(BJ)": 9.22, "CCSD(T)": 9.3}, {"member": "e⁻ + NbMe2 → NbMe⁺ + CH3 + 2 e⁻", "ωB97M-V": 9.42, "PBE0-D3(BJ)": 9.49, "r²SCAN-D4": 9.41, "B2GP-PLYP-D3(BJ)": 9.44, "CCSD(T)": 9.52}, {"member": "e⁻ + NbMe3 → NbMe2⁺ + CH3 + 2 e⁻", "ωB97M-V": 9.43, "PBE0-D3(BJ)": 9.38, "r²SCAN-D4": 9.25, "B2GP-PLYP-D3(BJ)": 9.35, "CCSD(T)": 9.5}, {"member": "e⁻ + NbMe4 → NbMe3⁺ + CH3 + 2 e⁻", "ωB97M-V": 9.32, "PBE0-D3(BJ)": 9.19, "r²SCAN-D4": 9.0, "B2GP-PLYP-D3(BJ)": 9.21, "CCSD(T)": 9.32}, {"member": "e⁻ + NbMe5 → NbMe4⁺ + CH3 + 2 e⁻", "ωB97M-V": 8.08, "PBE0-D3(BJ)": 7.95, "r²SCAN-D4": 7.83, "B2GP-PLYP-D3(BJ)": 8.04, "CCSD(T)": 8.2}], "agreement": {"margin": 0.05, "all methods": {"on_each_member's_sign": {"agree": 5, "disagree": 0}, "on_each_pair's_order": {"agree": 6, "disagree": 2, "too_close_to_tell": 2}}, "PBE0-D3(BJ) against ωB97M-V": {"on_each_member's_sign": {"agree": 5, "disagree": 0}, "on_each_pair's_order": {"agree": 7, "disagree": 1, "too_close_to_tell": 2}, "mean_difference": 0.0, "mean_absolute_difference_as_percent_of_the_mean_size": 1.4, "mean_absolute_difference_in_changes_between_members_as_percent_of_their_mean_size": 31.2}, "r²SCAN-D4 against ωB97M-V": {"on_each_member's_sign": {"agree": 5, "disagree": 0}, "on_each_pair's_order": {"agree": 6, "disagree": 2, "too_close_to_tell": 2}, "mean_difference": -0.086, "mean_absolute_difference_as_percent_of_the_mean_size": 2.4, "mean_absolute_difference_in_changes_between_members_as_percent_of_their_mean_size": 51.2}, "B2GP-PLYP-D3(BJ) against ωB97M-V": {"on_each_member's_sign": {"agree": 5, "disagree": 0}, "on_each_pair's_order": {"agree": 8, "disagree": 0, "too_close_to_tell": 2}, "mean_difference": -0.02, "mean_absolute_difference_as_percent_of_the_mean_size": 0.8, "mean_absolute_difference_in_changes_between_members_as_percent_of_their_mean_size": 17.9}, "CCSD(T) against ωB97M-V": {"on_each_member's_sign": {"agree": 5, "disagree": 0}, "on_each_pair's_order": {"agree": 8, "disagree": 0, "too_close_to_tell": 2}, "mean_difference": 0.096, "mean_absolute_difference_as_percent_of_the_mean_size": 1.1, "mean_absolute_difference_in_changes_between_members_as_percent_of_their_mean_size": 14.3}}}, {"quantity": "the threshold at 0 K of dissociative attachment, with the electron on what remains, in eV", "methods_and_checks": ["A threshold is the least energy that an electron has to bring for the parts at rest, with no barrier or resonance calculated, and a negative one means that the step gives out energy. Single points in PySCF, in a triple-zeta basis with diffuse functions (quadruple zeta for CCSD(T)), on ωB97X-D3(BJ) structures, with a shared spin–orbit shift and, unless the value is vertical, zero-point energy. A member may never have been made. Each ion has the lowest form that any start reached. Other isomers weren't searched for, and may lie lower. Thresholds of attachment aren't checked against measurements."], "members": [{"member": "e⁻ + NbMe → Nb⁻ + CH3", "note": "One determinant may give only part of the spin–orbit lowering of the free Nb⁻, so thresholds that produce it may be too high.", "ωB97M-V": 1.82, "PBE0-D3(BJ)": 1.98, "r²SCAN-D4": 1.9, "B2GP-PLYP-D3(BJ)": 1.87, "CCSD(T)": 1.68}, {"member": "e⁻ + NbMe2 → NbMe⁻ + CH3", "note": "The methods disagree on the spin of NbMe⁻: the sextet is lower in PBE0-D3(BJ) and r²SCAN-D4, by up to 0.17 eV. The relaxed NbMe⁻ is taken as the quartet in every method. In the reference determinant of B2GP-PLYP-D3(BJ), NbMe⁻ is a mixture of spins (⟨S²⟩ is 4.17, against 3.75 for a pure quartet), which makes B2GP-PLYP-D3(BJ) less sure.", "ωB97M-V": 2.14, "PBE0-D3(BJ)": 2.24, "r²SCAN-D4": 2.12, "B2GP-PLYP-D3(BJ)": 2.23, "CCSD(T)": 2.02}, {"member": "e⁻ + NbMe3 → NbMe2⁻ + CH3", "note": "The triplet of NbMe2⁻ lies too close to its quintet to be sure of its spin.", "ωB97M-V": 2.21, "PBE0-D3(BJ)": 2.06, "r²SCAN-D4": 1.92, "B2GP-PLYP-D3(BJ)": 2.23, "CCSD(T)": 2.15}, {"member": "e⁻ + NbMe4 → NbMe3⁻ + CH3", "ωB97M-V": 2.21, "PBE0-D3(BJ)": 2.11, "r²SCAN-D4": 1.98, "B2GP-PLYP-D3(BJ)": 2.22, "CCSD(T)": 2.12}, {"member": "e⁻ + NbMe5 → NbMe4⁻ + CH3", "ωB97M-V": 1.12, "PBE0-D3(BJ)": 1.17, "r²SCAN-D4": 1.17, "B2GP-PLYP-D3(BJ)": 1.29, "CCSD(T)": 1.23}], "agreement": {"margin": 0.05, "all methods": {"on_each_member's_sign": {"agree": 5, "disagree": 0}, "on_each_pair's_order": {"agree": 6, "disagree": 2, "too_close_to_tell": 2}}, "PBE0-D3(BJ) against ωB97M-V": {"on_each_member's_sign": {"agree": 5, "disagree": 0}, "on_each_pair's_order": {"agree": 7, "disagree": 2, "too_close_to_tell": 1}, "mean_difference": 0.012, "mean_absolute_difference_as_percent_of_the_mean_size": 5.9, "mean_absolute_difference_in_changes_between_members_as_percent_of_their_mean_size": 31.9}, "r²SCAN-D4 against ωB97M-V": {"on_each_member's_sign": {"agree": 5, "disagree": 0}, "on_each_pair's_order": {"agree": 6, "disagree": 2, "too_close_to_tell": 2}, "mean_difference": -0.082, "mean_absolute_difference_as_percent_of_the_mean_size": 7.1, "mean_absolute_difference_in_changes_between_members_as_percent_of_their_mean_size": 39.7}, "B2GP-PLYP-D3(BJ) against ωB97M-V": {"on_each_member's_sign": {"agree": 5, "disagree": 0}, "on_each_pair's_order": {"agree": 7, "disagree": 0, "too_close_to_tell": 3}, "mean_difference": 0.068, "mean_absolute_difference_as_percent_of_the_mean_size": 3.6, "mean_absolute_difference_in_changes_between_members_as_percent_of_their_mean_size": 15.2}, "CCSD(T) against ωB97M-V": {"on_each_member's_sign": {"agree": 5, "disagree": 0}, "on_each_pair's_order": {"agree": 9, "disagree": 0, "too_close_to_tell": 1}, "mean_difference": -0.06, "mean_absolute_difference_as_percent_of_the_mean_size": 5.5, "mean_absolute_difference_in_changes_between_members_as_percent_of_their_mean_size": 21.8}}}]}